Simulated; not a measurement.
{"formula": "BaGdCuSe3", "space_group": "Cmcm", "property": "lattice thermal conductivity", "of": {"temperature_K": 600}, "method": {"name": "the phonons' Boltzmann equation with three-phonon, four-phonon and isotope scattering but none by spins, and wave-like tunnelling between branches, on forces from r²SCAN+rVV10", "program": "The DFT code, phono3py 4.13 and FourPhonon 1.3, with our own scripts for the force constants", "known_error": "In our test of r²SCAN near 300 K on 7 crystals with such strongly damped phonons, it was typically a factor of 1.4 from the measured value, and mostly too low. None of those was a metal or a magnet, or held hydrogen."}, "notes": ["The conductivity is a mean over directions, for the perfect lattice as it is at 0 K, whether or not that survives to this temperature.", "The force constants were fitted to the forces in 58 randomly displaced supercells, with Born charges found by perturbation theory with PBEsol, on the crystal as relaxed in that.", "The strongest bonds set the cubic forces' share, which says little of a loosely held atom.", "The carriers' medians are weighted by the heat that each mode carries, and that of the free path needn't be the product of the other two. These medians follow whichever modes still carry the heat, so more scattering can raise them.", "The carriers' speed along a direction is only its part that way, and the figures that name no direction are of the mean.", "Branches are counted from the lowest at each wavevector.", "The phonons' mesh has 750 wavevectors, and a listed mode's share of the heat is that of all its equivalent wavevectors together. The modes nearest Γ also stand for the longer waves that the mesh misses, so their shares, and those of the lowest frequencies, depend on the mesh. The four-phonon rates are sampled at random, so the lifetime and share of a mode that is scattered mostly that way can be far off.", "Tunnelling between branches is in the conductivity, and is left out of the shares of the heat and of the medians.", "An element's sites are numbered in the order in which the structure lists them.", "The heat capacity and the diffusivity too are the vibrations' alone.", "Wavevectors q are in the reciprocal axes of the conventional cell. After ≡ comes the shortest equivalent one.", "The remaining notes are on the crystal's structure and ground state.", "The gap in r²SCAN+rVV10 is typically 20 to 30% too narrow, by our tests.", "r²SCAN+rVV10 can choose the wrong magnetic order, or give one to a crystal that really has none."], "caution": "Some of these results are doubtful; see the notes after them.", "values": {"conductivity_W_per_m_K": 1.0, "conductivity_by_axis_W_per_m_K": {"a": 1.5, "b": 0.74, "c": 0.82}, "isotopically_pure_conductivity_W_per_m_K": 1.0, "conductivity_in_100_nm_grains_W_per_m_K": 0.87, "conductivity_by_axis_within_one_100_nm_grain_W_per_m_K": {"a": 1.3, "b": 0.59, "c": 0.73}, "frequency_below_which_heat_is_carried_in_100_nm_grains_cm-1": {"50%": 44, "90%": 112}, "percent_of_heat_by_the_lowest_three_branches_in_100_nm_grains": 60, "lattice_thermal_diffusivity_mm2_per_s": 0.64, "isochoric_heat_capacity_MJ_per_m3_K": 1.59, "heat_carriers": {"median_free_path_nm": 10, "median_speed_km_per_s": 1.8, "median_lifetime_ps": 5.7, "percent_of_heat_capacity_that_carries_half_the_heat": 1.3}, "heat_carriers_along_the_best_direction": {"median_speed_km_per_s": 1.6, "median_lifetime_ps": 5.1, "percent_of_heat_capacity_that_carries_half_the_heat": 0.93}, "heat_carriers_along_the_worst_direction": {"median_speed_km_per_s": 1.5, "median_lifetime_ps": 9.2, "percent_of_heat_capacity_that_carries_half_the_heat": 0.22}, "frequency_below_which_heat_is_carried_cm-1": {"50%": 40, "90%": 107}, "percent_of_heat_by_frequency_cm-1": {"0 to 20": 15, "20 to 40": 35, "40 to 60": 24, "60 to 80": 12, "80 to 100": 3, "100 to 120": 6, "120 to 140": 3, "over 140": 3}, "percent_of_heat_by_branch": {"1": 17, "2": 22, "3": 26, "4": 7, "5": 7, "6": 2, "7 to 36": 19}, "modes_that_carry_the_most_heat": [{"branch": 3, "at": "q = (0, 1/5, 0)", "equivalent_wavevectors": 2, "frequency_cm-1": 16, "speed_km_per_s": 3.4, "lifetime_ps": 49, "percent_of_heat": 3.5}, {"branch": 3, "at": "q = (1/15, 0, 0)", "equivalent_wavevectors": 2, "frequency_cm-1": 22, "speed_km_per_s": 4.0, "lifetime_ps": 28, "percent_of_heat": 3.4}, {"branch": 2, "at": "q = (1/15, 1/5, 0)", "equivalent_wavevectors": 4, "frequency_cm-1": 14, "speed_km_per_s": 2.0, "lifetime_ps": 48, "percent_of_heat": 2.4}, {"branch": 3, "at": "q = (1/15, 1/5, 0)", "equivalent_wavevectors": 4, "frequency_cm-1": 29, "speed_km_per_s": 4.0, "lifetime_ps": 11, "percent_of_heat": 2.2}, {"branch": 3, "at": "q = (1/15, 0, 1/5)", "equivalent_wavevectors": 4, "frequency_cm-1": 31, "speed_km_per_s": 3.5, "lifetime_ps": 10, "percent_of_heat": 1.7}, {"branch": 3, "at": "q = (1/15, 1/5, 1/5)", "equivalent_wavevectors": 8, "frequency_cm-1": 34, "speed_km_per_s": 3.3, "lifetime_ps": 6.7, "percent_of_heat": 1.7}, {"branch": 3, "at": "q = (0, 0, 1/5)", "equivalent_wavevectors": 2, "frequency_cm-1": 24, "speed_km_per_s": 3.4, "lifetime_ps": 16, "percent_of_heat": 1.6}, {"branch": 2, "at": "q = (1/15, 0, 1/5)", "equivalent_wavevectors": 4, "frequency_cm-1": 20, "speed_km_per_s": 2.3, "lifetime_ps": 20, "percent_of_heat": 1.4}], "heat_capacity_weighted_anharmonic_linewidth_percent_of_frequency": 6.2, "that_linewidth_without_four_phonon_scattering_percent": 3.7, "cubic_forces_at_classical_thermal_displacements_percent_of_harmonic": 29, "four_phonon_percent_of_heat_carrying_phonons_scattering": 18, "tunnelling_percent_of_conductivity": 15}, "structure": {"cell": {"a": 4.17, "b": 13.912, "c": 10.673}, "sites": [["Ba", "4c", 0, 0.2541, 0.25], ["Gd", "4a", 0, 0, 0], ["Cu", "4c", 0, 0.5328, 0.25], ["Se", "4c", 0, 0.9319, 0.25], ["Se", "8f", 0, 0.3641, 0.5638]], "relaxed_in": "r²SCAN+rVV10", "starting_structure": "a measured one from the Crystallography Open Database"}, "ground_state": {"method": "r²SCAN+rVV10", "program": "dft", "energy_above_hull_meV_per_atom": 0, "magnetic_order": "antiferromagnetic"}, "notes_on_the_results": {"notes": ["The forces are those of the antiferromagnetic state that was calculated, at 0 K. Its spins then have less symmetry than the crystal, so the fit averages the force constants over their domains, and misses the harmonic forces by 0.6%. Heat that the spins carry is left out, and so is their scattering of phonons. That scattering would lower the lattice's part, above all where the spins are disordered. In our test at 300 K, MnF₂, MnO and MnTe, and NiO and Fe₂O₃ with a U, came out at 0.7 to 1.4 times their measured conductivities, but Cr₂O₃ at 3.4 times.", "The conductivity would be 21% higher without four-phonon scattering, and 1% lower in the relaxation-time approximation.", "Our own correction for the longest sound waves, which phono3py's mesh samples poorly, gives 9% of the conductivity.", "The grains' walls are taken to scatter every phonon. The conductivity in grains includes 0.16 W/(m K) of tunnelling, which was calculated again with the walls' scattering added to the modes' widths. The values by axis within one grain include tunnelling.", "Tunnelling isn't calculated again for the mean values without four-phonon scattering and with one isotope of each element, but is held at 0.15 W/(m K).", "By the fitted force constants, the lowest optical mode at Γ is 46 cm⁻¹, with 35% of its kinetic energy on Gd, 32% on Ba and 31% on Se (22% on Se2); and the lowest mode of the waves that double the cell, at the zone-boundary point q = (1, 0, 0) ≡ (0, 1, 0), is 17 cm⁻¹, moving the atoms mostly along c, with 34% of its kinetic energy on Se (27% on Se2), 31% on Ba and 29% on Gd. Under 40 cm⁻¹ the fit can be off by tens of cm⁻¹, and can hide a weak instability. A mode can be low because its atoms are heavy, so these shares needn't show which atom is held most loosely.", "At 600 K its phonons are strongly damped. Heat then also shifts their frequencies, which is left out, and can change the value by a third or more.", "A separate calculation of its harmonic spectrum, by frozen waves, found no imaginary mode at its own wavevectors."]}, "run_times": {"this_property": ["Drawing of randomly displaced supercells: 2 s on 4 vCPUs (AMD EPYC).", "r²SCAN+rVV10 single point, 62 runs (spin-polarised): from 50 s (72 atoms, 4 k-points) to 5.8 min (120 atoms, 9 k-points) on 16 vCPUs (AMD EPYC), summing to 1.9 h.", "PBEsol single point (24 atoms, 20 k-points, spin-polarised): 33 s on 4 vCPUs (AMD EPYC).", "PBEsol single point (24 atoms, 72 k-points, spin-polarised): 35 s on 16 vCPUs (AMD EPYC).", "PBEsol relaxation (24 atoms, 20 k-points, spin-polarised, 6 steps): 26 s on 16 vCPUs (AMD EPYC).", "PBEsol single point with band energies, 2 runs (24 atoms, 72 k-points, spin-polarised): 45 s (bands at 30 k-points) and 75 s (bands at 69 k-points) on 16 vCPUs (AMD EPYC).", "PBEsol DFPT permittivity and Born charges with their ground state (24 atoms, 40 k-points, further k-points of its own for the field's response, spin-polarised): 6.7 min on 16 vCPUs (AMD EPYC).", "phono3py and FourPhonon, phonon Boltzmann transport with three-phonon scattering and randomly sampled four-phonon processes, after a fit of force constants to given forces (12 atoms, 750 three-phonon q-points): 3.8 min on 16 vCPUs (AMD EPYC).", "Together these used 34 vCPU-hours."]}}